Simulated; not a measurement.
{"material": "amorphous SiO₂/largely crystalline HfO₂ with an oxide layer of 75% Ca and 25% V", "family": "dipole layers between amorphous silica and largely crystalline hafnia", "design": {"dopant": "Ca", "codopant": "V", "share": 25}, "added_cations_1e14_per_cm2": {"Ca": 5.44, "V": 1.81}, "method": "Learned potentials made this structure. NEP89 quenched the two films, and PET-MAD relaxed them, and then, with every mass set to 25 u, melted the middle of the stack at 5000 K, held it at 3200 K for 4.5 ps, cooled it to 1400 K in 9 ps and then to 100 K, and relaxed it. r²SCAN at 500 eV (PAW, Γ point, dipole correction) then relaxed it for up to 12 steps, towards 0.12 eV/Å. Atoms tagged 0 stayed where the potentials put them, and those tagged 2 moved as one body. The undoped stacks' and crystalline oxides' values were calculated beforehand in the DFT code, with the same PAW files. A threshold shift is the vacuum step of a blank, which is the same stack with a layer of HfO₂, less this stack's.", "check_against_measurements": "This method missed its check: for six elements, differences between mean shifts were 0.32 V off, where 0.25 was allowed and predicting no change gives 0.44. That supports a large change's direction, and not its size. The other quantities are unchecked. No measured shift was compared for Ca. No measured shift was compared for V.", "limits": "There is no silicon channel, gate metal or fixed charge, and the layer was put at the interface by hand. The potentials have no explicit long-range electrostatics. PET-MAD's energies favour large dipoles more than r²SCAN's do, so it probably exaggerates differences between layers. The slab's free faces can set its gap. The melt's height is fixed by an assumed volume for each oxide, which the added thickness mostly repeats.", "note": "This is one small glass. Its step scatters from glass to glass by 0.6 to 1.2 V, depending on the layer, so only the mean of many is a prediction. A state's shares are as the DFT code divides it among the atoms, and another division would give other shares.", "zero_of_the_shifts": "The blank only adds HfO₂ to HfO₂, which should shift nothing, yet its vacuum step lies 0.26 ± 0.05 V from that of the stack with no layer, for an unknown cause. So the zero of these shifts is unsure by about that much, and those from the blank were mostly more negative than the measured ones.", "threshold_shift_of_all_cells_V": {"mean": -0.585, "standard_error": 0.078, "cells": 127, "mean_from_the_stack_with_no_layer": -0.326}, "r2SCAN": {"vacuum_step_hafnia_less_silica_eV": -2.283, "slab_gap_eV": 1.245, "highest_filled_state_shares": {"O": 0.94, "Si": 0.04, "Hf": 0.0, "Ca": 0.02, "V": 0.0}, "lowest_empty_state_shares": {"O": 0.24, "Si": 0.0, "Hf": 0.04, "Ca": 0.0, "V": 0.72}, "threshold_shift_V": 0.734, "largest_force_left_eV_per_angstrom": 0.093, "dopants": {"Ca": {"effective_coordination_number": 5.29, "oxygen_bond_angstrom": 2.373, "share_of_its_oxygens_on_Si": 0.4, "share_of_its_oxygens_on_Hf": 0.56}, "V": {"effective_coordination_number": 3.82, "oxygen_bond_angstrom": 1.724, "share_of_its_oxygens_on_Si": 0.12, "share_of_its_oxygens_on_Hf": 0.5}}, "Si_O_Si_bridges": 44, "oxygens_on_one_Si": 8, "O_O_bonds": 0}, "structure_from_the_learned_potentials": {"cell_angstrom": [10.5, 10.5, 29.0], "elements": "O O Si O O O O O O O Si O O O Si Si O O Si Si O O Si Si O O Si O Si Si O Si Si Si Si Si O Si Si O Si O Si O O O O O Si O O O O O O Si O O O O O O O Si O O Si O O O O O Hf O O Hf O O O O O Hf Hf Hf O Hf O O O O Hf O O O Hf O O Hf Hf O O O O O O O Hf O O O Hf Hf Hf O O O O O O O O Hf O O O Hf Hf Hf O Hf O Hf O O Hf O O O O Hf Hf Hf O O O Ca V O O V Ca O Ca O O Ca Ca O Ca O O O O", "tags": "0101110100101101000010010111110001110000000001010000111101111101111110002112122122111122222122111122112112122111211221212211211212222112112212211111111111111111111", "positions_angstrom": [[8.918, 8.432, 8.38], [1.847, 9.078, 12.874], [9.775, 1.052, 7.146], [8.214, 10.321, 10.002], [9.448, 8.144, 10.956], [6.043, 0.081, 11.223], [4.837, 8.443, 7.978], [7.369, 2.217, 13.449], [6.283, 1.078, 8.594], [0.777, 1.049, 6.559], [5.221, 7.073, 13.532], [5.702, 6.305, 5.549], [0.912, 10.396, 10.75], [4.778, 6.577, 9.992], [7.134, 6.383, 6.422], [0.947, 10.287, 12.391], [3.78, 4.45, 5.294], [2.109, 9.531, 5.434], [1.842, 8.138, 6.275], [5.511, 2.351, 7.948], [7.645, 8.855, 12.72], [2.535, 3.349, 7.248], [4.111, 5.93, 5.945], [7.853, 3.813, 10.393], [6.579, 3.515, 7.725], [9.884, 10.051, 12.815], [0.551, 1.233, 9.91], [2.078, 6.239, 11.643], [9.252, 8.568, 12.524], [8.396, 8.723, 9.85], [4.159, 5.885, 7.569], [8.142, 3.76, 7.447], [2.794, 3.078, 8.817], [0.641, 2.592, 12.482], [2.481, 4.75, 11.277], [8.443, 3.471, 13.386], [8.94, 2.442, 6.846], [2.239, 0.499, 6.132], [9.228, 8.556, 6.789], [8.087, 7.658, 6.02], [5.133, 6.892, 8.412], [8.111, 5.044, 6.422], [3.501, 2.99, 5.983], [4.367, 2.756, 9.017], [4.866, 2.257, 6.474], [10.473, 2.296, 11.019], [2.849, 6.98, 5.626], [6.505, 4.688, 10.28], [3.508, 9.333, 8.307], [3.264, 0.193, 7.413], [6.653, 6.576, 7.964], [2.259, 8.384, 7.844], [6.901, 8.22, 10.352], [8.147, 4.278, 14.768], [1.708, 3.78, 12.348], [6.391, 9.058, 11.689], [0.204, 7.961, 6.332], [2.241, 4.308, 9.721], [7.458, 2.261, 10.529], [5.834, 6.01, 12.451], [5.133, 8.421, 12.504], [1.378, 1.24, 13.0], [8.663, 4.085, 8.958], [6.948, 0.82, 10.067], [3.553, 9.661, 9.832], [8.435, 4.173, 11.896], [5.31, 5.407, 11.048], [1.9, 1.813, 9.27], [9.991, 2.96, 13.578], [9.102, 10.183, 6.537], [2.8, 1.732, 5.201], [9.939, 0.973, 8.766], [10.341, 8.068, 23.372], [4.767, 3.055, 19.321], [10.428, 4.75, 17.549], [6.84, 2.82, 23.375], [1.544, 5.402, 20.22], [1.594, 4.113, 23.746], [3.341, 1.345, 21.985], [4.944, 0.321, 20.232], [10.339, 9.319, 21.789], [3.341, 2.819, 23.373], [10.38, 6.795, 17.059], [9.957, 8.758, 19.49], [3.882, 9.664, 15.817], [6.604, 6.765, 19.376], [8.591, 1.674, 23.799], [3.341, 6.596, 21.987], [6.842, 6.595, 21.986], [8.589, 9.363, 23.747], [8.591, 5.483, 22.274], [7.924, 8.311, 19.389], [10.342, 6.597, 21.983], [1.59, 1.672, 23.797], [3.348, 8.491, 19.732], [6.906, 3.913, 17.663], [6.352, 7.123, 14.718], [10.216, 4.848, 19.527], [3.341, 8.069, 23.374], [5.09, 1.673, 23.798], [3.411, 6.755, 18.829], [5.239, 4.588, 15.63], [10.34, 1.346, 21.986], [3.436, 9.973, 18.325], [5.262, 5.392, 20.176], [5.091, 6.923, 23.799], [4.95, 3.3, 17.084], [6.84, 9.318, 21.79], [10.34, 4.07, 21.792], [8.965, 0.098, 20.063], [6.765, 10.041, 19.522], [0.126, 1.593, 19.539], [6.842, 8.068, 23.374], [8.651, 6.697, 16.189], [10.025, 6.779, 19.065], [5.087, 4.114, 23.747], [8.587, 4.115, 23.749], [1.531, 7.312, 16.122], [6.841, 1.346, 21.987], [3.398, 4.476, 17.533], [8.593, 6.922, 23.799], [5.091, 0.232, 22.274], [1.417, 8.561, 19.349], [1.685, 0.422, 20.215], [3.34, 4.069, 21.789], [3.36, 1.43, 19.441], [6.995, 3.344, 19.614], [1.59, 0.233, 22.271], [1.84, 2.874, 19.506], [5.09, 5.483, 22.274], [5.09, 9.363, 23.747], [8.589, 0.234, 22.274], [6.84, 4.068, 21.791], [4.083, 4.454, 11.452], [3.34, 4.8, 19.48], [1.589, 9.363, 23.745], [0.25, 1.153, 17.706], [8.203, 5.305, 20.081], [3.341, 9.317, 21.79], [10.341, 2.819, 23.375], [6.979, 5.57, 15.9], [1.59, 5.483, 22.274], [1.59, 6.923, 23.799], [9.177, 3.024, 19.347], [8.292, 1.018, 15.788], [3.097, 8.191, 11.239], [4.635, 0.091, 16.896], [3.778, 6.846, 14.141], [6.149, 6.539, 17.514], [6.931, 1.203, 14.855], [1.488, 7.048, 13.753], [9.716, 7.61, 13.697], [9.336, 2.827, 16.773], [5.418, 8.313, 19.78], [3.65, 1.637, 17.42], [8.072, 8.675, 15.219], [3.768, 6.519, 16.46], [9.986, 8.835, 17.471], [1.49, 9.73, 16.968], [5.537, 1.613, 15.962], [6.476, 10.203, 14.461], [6.046, 9.861, 17.561], [6.992, 1.503, 19.09]]}, "structure_after_r2SCAN": {"cell_angstrom": [10.5, 10.5, 29.0], "elements": "O O Si O O O O O O O Si O O O Si Si O O Si Si O O Si Si O O Si O Si Si O Si Si Si Si Si O Si Si O Si O Si O O O O O Si O O O O O O Si O O O O O O O Si O O Si O O O O O Hf O O Hf O O O O O Hf Hf Hf O Hf O O O O Hf O O O Hf O O Hf Hf O O O O O O O Hf O O O Hf Hf Hf O O O O O O O O Hf O O O Hf Hf Hf O Hf O Hf O O Hf O O O O Hf Hf Hf O O O Ca V O O V Ca O Ca O O Ca Ca O Ca O O O O", "tags": "0101110100101101000010010111110001110000000001010000111101111101111110002112122122111122222122111122112112122111211221212211211212222112112212211111111111111111111", "positions_angstrom": [[8.918, 8.432, 8.38], [1.749, 9.154, 12.905], [9.775, 1.052, 7.146], [8.223, 10.353, 10.006], [9.424, 8.204, 10.989], [6.035, 0.16, 11.194], [4.837, 8.443, 7.978], [7.24, 2.466, 13.252], [6.283, 1.078, 8.594], [0.777, 1.049, 6.559], [5.099, 7.183, 13.375], [5.702, 6.305, 5.549], [0.869, 10.449, 10.787], [4.753, 6.6, 9.982], [7.134, 6.383, 6.422], [0.857, 10.363, 12.422], [3.78, 4.45, 5.294], [2.109, 9.531, 5.434], [1.842, 8.138, 6.275], [5.511, 2.351, 7.948], [7.567, 8.902, 12.7], [2.535, 3.349, 7.248], [4.111, 5.93, 5.945], [7.819, 3.858, 10.348], [6.579, 3.515, 7.725], [9.796, 10.123, 12.853], [0.536, 1.269, 9.908], [1.931, 6.31, 11.478], [9.173, 8.629, 12.55], [8.397, 8.756, 9.843], [4.159, 5.885, 7.569], [8.142, 3.76, 7.447], [2.794, 3.078, 8.817], [0.574, 2.676, 12.461], [2.402, 4.824, 11.225], [8.375, 3.649, 13.257], [8.94, 2.442, 6.846], [2.239, 0.499, 6.132], [9.228, 8.556, 6.789], [8.087, 7.658, 6.02], [5.133, 6.892, 8.412], [8.111, 5.044, 6.422], [3.501, 2.99, 5.983], [4.367, 2.756, 9.017], [4.866, 2.257, 6.474], [10.44, 2.348, 11.001], [2.849, 6.98, 5.626], [6.419, 4.649, 10.275], [3.508, 9.333, 8.307], [3.264, 0.193, 7.413], [6.653, 6.576, 7.964], [2.259, 8.384, 7.844], [6.888, 8.27, 10.31], [8.094, 4.476, 14.621], [1.618, 3.884, 12.339], [6.352, 9.127, 11.62], [0.204, 7.961, 6.332], [2.22, 4.313, 9.692], [7.5, 2.296, 10.517], [5.824, 6.081, 12.404], [5.049, 8.501, 12.35], [1.273, 1.326, 13.041], [8.663, 4.085, 8.958], [6.967, 0.865, 10.055], [3.56, 9.698, 9.82], [8.471, 4.335, 11.785], [5.258, 5.433, 11.035], [1.902, 1.818, 9.289], [9.894, 3.057, 13.549], [9.102, 10.183, 6.537], [2.8, 1.732, 5.201], [9.939, 0.973, 8.766], [10.14, 8.375, 22.996], [4.545, 3.337, 18.974], [10.278, 5.023, 17.193], [6.639, 3.127, 22.998], [1.343, 5.699, 19.852], [1.392, 4.42, 23.37], [3.139, 1.652, 21.608], [4.743, 0.64, 19.857], [10.138, 9.626, 21.412], [3.139, 3.126, 22.996], [10.195, 7.048, 16.69], [9.742, 9.09, 19.014], [3.656, 9.983, 15.42], [6.396, 7.077, 19.051], [8.39, 1.981, 23.422], [3.139, 6.903, 21.61], [6.64, 6.902, 21.61], [8.388, 9.67, 23.37], [8.39, 5.79, 21.897], [7.717, 8.625, 18.95], [10.14, 6.904, 21.606], [1.388, 1.979, 23.42], [3.119, 8.786, 19.369], [6.66, 4.22, 17.342], [6.11, 7.358, 14.628], [10.019, 5.152, 19.155], [3.14, 8.376, 22.997], [4.889, 1.98, 23.422], [3.202, 7.046, 18.515], [5.07, 4.794, 15.276], [10.139, 1.653, 21.61], [3.276, 10.247, 17.949], [5.064, 5.673, 19.823], [4.89, 7.23, 23.422], [4.728, 3.558, 16.737], [6.638, 9.625, 21.414], [10.138, 4.377, 21.416], [8.774, 0.407, 19.677], [6.546, 10.353, 19.124], [-0.077, 1.879, 19.175], [6.641, 8.375, 22.997], [8.373, 6.926, 16.04], [9.864, 7.091, 18.697], [4.885, 4.42, 23.371], [8.386, 4.422, 23.372], [1.41, 7.538, 15.858], [6.64, 1.653, 21.61], [3.194, 4.756, 17.189], [8.392, 7.229, 23.422], [4.889, 0.539, 21.897], [1.209, 8.908, 18.796], [1.489, 0.693, 19.851], [3.139, 4.376, 21.412], [3.149, 1.72, 19.066], [6.8, 3.641, 19.254], [1.388, 0.54, 21.895], [1.624, 3.156, 19.147], [4.889, 5.79, 21.898], [4.889, 9.67, 23.37], [8.388, 0.541, 21.897], [6.639, 4.375, 21.414], [3.995, 4.552, 11.489], [3.139, 5.08, 19.125], [1.387, 9.67, 23.368], [0.109, 1.372, 17.366], [8.004, 5.623, 19.708], [3.14, 9.624, 21.413], [10.14, 3.126, 22.998], [6.804, 5.742, 15.697], [1.388, 5.79, 21.898], [1.388, 7.23, 23.422], [8.983, 3.317, 18.99], [8.097, 1.209, 15.574], [2.973, 8.282, 11.219], [4.417, 0.361, 16.532], [3.611, 6.938, 13.853], [5.875, 6.766, 17.244], [6.761, 1.418, 14.608], [1.348, 7.049, 13.576], [9.642, 7.665, 13.715], [9.42, 3.033, 16.25], [5.192, 8.626, 19.43], [3.414, 1.909, 17.05], [7.812, 8.974, 15.23], [3.644, 6.792, 16.168], [9.726, 9.102, 16.996], [1.334, 9.912, 16.536], [5.354, 1.855, 15.67], [6.294, 10.436, 14.177], [5.849, 10.109, 17.174], [6.766, 1.805, 18.702]]}, "run_times": ["melt and quench of 2 cells with the learned potential PET-MAD, 64 runs (163 atoms): 2,409 to 5,309 s each on 4 vCPUs (AMD EPYC, Intel Xeon).", "r²SCAN relaxation, 127 runs (163 atoms): 123 to 1,104 s each on 16 vCPUs (AMD EPYC, Intel Xeon).", "HSE06 single point, 4 runs (163 atoms): 705 to 958 s each on 16 vCPUs (AMD EPYC, Intel Xeon)."]}